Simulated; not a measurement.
{"defect": "a vacancy of N", "place": "in the electrode's outer plane at interface 1", "stack": "amorphous HfO₂ between TiN(001) electrodes with 5.2 more O per nm²", "series": ["The electrode's outermost N site at interface 1, in a stack of amorphous HfO₂ between TiN(001) electrodes with 5.2 more O per nm², by what takes it", "A vacancy of N, in a stack of amorphous HfO₂ between TiN(001) electrodes with 5.2 more O per nm², by its depth"], "model": "The clean cell has 301 atoms and an area of 116 Å², with sides of 10.8 and 10.8 Å. It repeats the electrode and the oxide with no vacuum, so it's a shorted capacitor with two interfaces, whose outer planes of metal are 20.0 Å apart. The electrode is 5 atomic planes of rock-salt TiN(001). It has r²SCAN's lattice. The oxide has 6 O atoms beyond its formula for each interface. So thin a glass lies partly in layers along the electrodes. In r²SCAN this glass's bands lie about 0.3 eV higher in its middle than near its faces, which a charged defect feels, and which the given edges average out. The learned potential PET-MAD melted the oxide and cooled it over 19 ps to its bulk's density, with springs that kept the electrode whole and the layers from mixing. r²SCAN took the lowest of 3 such stacks, tried 14 local disturbances on it (none of the last round lowered it by over 0.06 eV), and relaxed its atoms and period. It is one model, and a real interface has many structures. A barrier comes from a straight line through the oxide's inner potentials, extended towards the metal, though in a glass they can bend. ", "method": "Plane-wave PAW DFT, with waves that fade out about a cutoff of 510 eV and end at 561, a shifted 2×2×1 k-mesh and 0.2 eV of Gaussian smearing, extrapolated to none. The meta-GGA r²SCAN relaxed all the atoms. The screened hybrid HSE06, the meta-GGA LAK and the GGA PBEsol are single points on its structures. Each functional's last run had a search for lower electronic states, and a free spin unless a note says otherwise. A hybrid gives the oxide the widest gap of these, and is the least suited to the metal. The learned potential PET-MAD relaxed 16 starts at this site. r²SCAN relaxed 1 of the resulting forms. Before r²SCAN's lowest form was chosen, another learned potential relaxed 64 distortions of the best so far, and r²SCAN relaxed 3 of the new forms that it gave. The lattice is the clean stack's. Every formation energy includes r²SCAN's step to a 4×4×1 mesh, which is +0.19 eV. The oxide's band edges are its bulk's in the same functional, lined up by the potential at its inner atoms. A glass's lie in the tails of its bands. The cell is neutral, so any charge on the defect comes from the electrodes, whose Fermi level sets it. Every value is for this cell's 8.6 × 10¹³ defects per cm², with no correction to a lone defect. Inside the oxide that density favours smaller charges, lowers a positive defect's levels and raises a negative one's. No value has vibrations or temperature.", "known_errors": "Against 10 measured barriers for electrons, in stacks with stoichiometric interfaces, HSE06 was 1.34 eV off on average (42% of their size), mostly too low. That failed our check, as it did no better between like cases than predicting no change. Against 8 measured barriers for electrons, in stacks with oxidised interfaces, HSE06 was 0.80 eV off on average (25% of their size), mostly too low. That failed our check, as it did no better between like cases than predicting no change. A defect's shift of the barrier had the measured sign in 9 of 9 cases in HSE06, as a median over sites, though 7 of those medians were under 0.1 eV. No formation energy or size of a shift was checked. Where this model's barriers differ from a real gate's, a defect inside the oxide can take another charge there, and its energy differs by about its charge times that. In r²SCAN, doubling the cell's area (at one k-point) lowered the formation energies of charged defects inside the oxide by 0.07 to 0.21 eV in HfO₂ (four cases, averaging 3.5% of their mean size) and by 0.4 to 0.5 eV in SiO₂ (three, 23%). It moved two in amorphous Al₂O₃ by −0.1 and +0.7 eV, the second of which had rebuilt the small cell's glass, and two at an interface by up to 0.06 eV. A harder search, from other random starts, agreed within 0.02 eV in 22 of 23 sampled cases, and lowered one O vacancy in a glass by 1.4 eV (23%). Both used only PET-MAD. Further starts from another learned potential lowered 5 of 50 cases by over 0.1 eV, by a median of 0.4 eV (19%) and up to 4.8, and the method says whether this case had those. No search annealed, so a lower form can still be missed, above all in a glass.", "notes": ["In r²SCAN O188 has left its own site and taken the N's, so the values include that move, and the vacancy is no longer at the place given.", "The barrier's shift is this form's, and not the defect's in general. In r²SCAN another form, in which no atom has left its site, is 1.42 eV higher, and at this cell's density shifts it by −0.05 eV instead of −0.30."], "conventions": "A formation energy exchanges atoms with N₂ molecules. Edges and peaks count from the Fermi level, and the near atoms' places from the defect, with z rising through the oxide from interface 1 to 2. The barrier runs from the Fermi level to the oxide's conduction edge. The bands' shift fades towards a far electrode because the two are shorted. The barrier's shift follows that of the bands back to the nearer interface, and a positive one raises the electrode's effective work function.", "the_site_in_the_clean_stack_in_r²SCAN": [{"atom": "N114", "bonds_angstrom": ["Ti 2.09", "Ti 2.11", "Ti 2.11", "Ti 2.14", "Ti 2.19", "Hf 2.82"], "bader_charge": -1.7}], "formation_energy_eV": {"HSE06": 1.33, "LAK": 1.46, "r²SCAN": 1.36, "PBEsol": 1.04}, "shift_of_that_barrier_eV": {"HSE06": -0.35, "LAK": -0.31, "r²SCAN": -0.3, "PBEsol": -0.26}, "agreement_of_the_functionals": {"formation_energy": "the same sign in all, with a spread of 0.42 eV, or 32% of its mean size", "shift_of_the_barrier": "the same sign in all, with a spread of 0.09 eV, or 30% of its mean size"}, "relaxed_structure": {"r²SCAN": {"bonds_angstrom": {"Ti96": {"N62": 2.04, "O188": 2.05, "N84": 2.11, "N85": 2.12, "N91": 2.13, "N92": 2.14}, "Ti125": {"N91": 1.94, "N121": 2.03, "N122": 2.13}, "Ti119": {"O295": 1.87, "N85": 2.07, "N127": 2.08, "N108": 2.11, "O188": 2.2}, "Ti118": {"O282": 1.9, "N107": 1.97, "N108": 2.11, "N113": 2.12, "O188": 2.2, "N84": 2.22}, "Ti126": {"N106": 2.02, "O265": 2.07, "N92": 2.2, "O188": 2.23}, "Hf262": {"O233": 2.05, "O282": 2.07, "O295": 2.11, "O293": 2.12, "O252": 2.19}}, "distances_across_the_vacancy_angstrom": {"Ti96–Ti119": {"now": 3.04, "clean": 2.98}, "Ti119–Ti118": {"now": 3.09, "clean": 2.99}, "Ti119–Ti126": {"now": 3.1, "clean": 2.99}, "Ti125–Ti126": {"now": 3.05, "clean": 3.02}, "Ti125–Ti118": {"now": 3.15, "clean": 3.03}, "Ti96–Ti118": {"now": 3.22, "clean": 3.13}}, "new_bonds_between_host_atoms_angstrom": {"Ti96–O188": 2.05, "Ti118–O188": 2.2, "Ti119–O188": 2.2, "Ti126–O188": 2.23}, "broken_bonds_angstrom": {"O188–Hf199": 4.76, "O188–Hf262": 3.1}, "largest_move_of_a_host_atom_angstrom": {"within 5 Å": 2.93, "beyond": 0.19}, "near_atoms_angstrom": {"O188": [0.06, 0.0, -0.1], "Ti96": [0.02, 0.04], "Ti125": [0.43, -2.11, -0.1], "Ti126": [-2.1, -0.45, 0.21], "Ti119": [-0.42, 2.14, 0.0], "Ti118": [2.19, 0.49, 0.18], "O295": [-0.53, 1.7, 1.82], "O265": [-1.26, -0.9, 2.04], "N92": [-2.07, -0.39, -1.99], "N91": [0.42, -2.05, -2.04], "N113": [2.46, -1.6, 0.0], "N84": [2.08, 0.46, -2.04], "N122": [-1.67, -2.47, -0.05], "N85": [-0.42, 2.12, -2.07], "O282": [0.54, 2.07], "N115": [-2.51, 1.65, -0.06], "Hf262": [0.28, 0.15, 2.99], "N108": [1.66, 2.52, -0.04], "N106": [-4.09, -0.79, 0.08], "N121": [0.8, -4.1, 0.07], "N62": [0.0, 0.04, -4.2], "N107": [4.11, 0.89, -0.01], "N127": [-0.86, 4.18, 0.02], "O252": [1.41, -1.54, 3.81], "O233": [0.03, 1.79, 4.18], "O293": [-0.82, -0.66, 4.61]}}}, "other_minima_without_the_electronic_search": {"r²SCAN": [{"eV_higher": 0.37}, {"eV_higher": 1.42}]}, "electrons": {"HSE06": {"bader_charges": {"Ti96": 1.91, "Ti125": 1.97, "Ti118": 2.13, "Ti126": 2.1, "Hf262": 2.74}, "their_changes_from_the_clean_stack": {"Ti96": -0.03, "Ti125": -0.16, "Ti119": 0.0, "Ti118": 0.02, "Ti126": -0.03, "Hf262": -0.02}, "spin_on_the_near_atoms_muB": 0.0, "shift_of_the_oxide's_bands_eV_by_distance_from_that_interface": {"4 Å": -0.27, "7 Å": -0.26, "10 Å": -0.21, "13 Å": -0.18, "16 Å": -0.11}}, "LAK": {"bader_charges": {"Ti96": 1.93, "Ti125": 1.97, "Ti118": 2.13, "Hf262": 2.75}, "their_changes_from_the_clean_stack": {"Ti96": -0.03, "Ti125": -0.16, "Ti119": 0.0, "Ti118": 0.01, "Ti126": -0.03, "Hf262": -0.02}, "spin_on_the_near_atoms_muB": 0.0, "shift_of_the_oxide's_bands_eV_by_distance_from_that_interface": {"4 Å": -0.24, "7 Å": -0.23, "10 Å": -0.19, "13 Å": -0.16, "16 Å": -0.1}}, "r²SCAN": {"bader_charges": {"Ti96": 1.87, "Ti125": 1.91, "Ti119": 2.03, "Ti118": 2.07, "Ti126": 2.04, "Hf262": 2.7}, "their_changes_from_the_clean_stack": {"Ti96": -0.03, "Ti125": -0.16, "Ti119": 0.0, "Ti118": 0.01, "Ti126": -0.02, "Hf262": -0.02}, "spin_on_the_near_atoms_muB": 0.0, "shift_of_the_oxide's_bands_eV_by_distance_from_that_interface": {"4 Å": -0.23, "7 Å": -0.22, "10 Å": -0.18, "13 Å": -0.15, "16 Å": -0.1}}, "PBEsol": {"bader_charges": {"Ti96": 1.77, "Ti125": 1.81, "Ti119": 1.92, "Ti118": 1.96, "Ti126": 1.94, "Hf262": 2.58}, "their_changes_from_the_clean_stack": {"Ti96": -0.02, "Ti125": -0.15, "Ti119": 0.0, "Ti118": 0.02, "Ti126": -0.02, "Hf262": -0.02}, "spin_on_the_near_atoms_muB": 0.0, "shift_of_the_oxide's_bands_eV_by_distance_from_that_interface": {"4 Å": -0.21, "7 Å": -0.2, "10 Å": -0.16, "13 Å": -0.13, "16 Å": -0.09}}}, "run_times": ["search of the defect's forms with the learned potential PET-MAD (300 atoms): 238 s on 16 vCPUs (AMD EPYC).", "relaxation with r²SCAN, 5 runs (300 to 301 atoms): 154 to 843 s each on 16 vCPUs (AMD EPYC).", "single point with r²SCAN, 4 runs (300 to 301 atoms): 286 to 1,014 s each on 32 vCPUs (AMD EPYC).", "relaxations with a learned potential, and not DFT (300 atoms): 12 s on one shared H100.", "single point with HSE06, 2 runs (300 to 301 atoms): 254 to 262 s each on one H200.", "single point with LAK, 2 runs (300 to 301 atoms): 704 to 1,143 s each on 32 vCPUs (AMD EPYC).", "single point with PBEsol, 2 runs (300 to 301 atoms): 631 to 739 s each on 32 vCPUs (AMD EPYC)."]}